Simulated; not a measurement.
{"formula": "BaLa2ZnO5", "space_group": "I4/mcm", "property": "relaxed structure and ground state", "method": {"name": "PBE", "program": "dft", "in_general": "The crystal is relaxed with density functional theory in a plane-wave PAW code, using PBE, a GGA functional, with spin. DFT starts from a learned potential's guess (PET-MAD or PET-OMat) where that lies near the starting structure, and from the starting structure too where the guess goes far. A few collinear magnetic orders are tried wherever a moment survives, and the relaxation keeps the starting symmetry unless such an order lowers it. All this is at 0 K, for perfectly ordered crystals, without zero-point energy, spin–orbit coupling, a Hubbard U or long-range dispersion forces."}, "structure": {"cell": {"a": 6.94, "c": 11.697}, "sites": [["Ba", "4a", 0, 0, 0.25], ["La", "8h", 0.1761, 0.6761, 0], ["Zn", "4b", 0, 0.5, 0.25], ["O", "4c", 0, 0, 0], ["O", "16l", 0.1458, 0.6458, 0.3668]], "relaxed_in": "PBE", "starting_structure": "a measured one from the Crystallography Open Database", "before_relaxation": {"space_group": "I4/mcm", "cell": {"a": 6.91, "c": 11.598}, "sites": [["Ba", "4a", 0, 0, 0.25], ["La", "8h", 0.1737, 0.6737, 0], ["Zn", "4b", 0, 0.5, 0.25], ["O", "4c", 0, 0, 0], ["O", "16l", 0.1452, 0.6452, 0.3643]]}}, "values": {"volume_Å3_per_atom": 15.65, "density_g_per_cm3": 6.61, "formation_energy_eV_per_atom": -2.785, "band_gap_eV": 3.19, "least_direct_gap_eV": 3.43, "magnetic_order": "none"}, "measured": ["Measured at an unlisted temperature: a = 6.910 Å and c = 11.598 Å (Kaduk et al., Journal of Research of the National Institute of Standards and Technology, 1999; COD 6000290). The relaxed volume is 1.7% larger. In the measured cell, the relaxed fractional coordinates put every atom within 0.03 Å of its measured place."], "notes_on_the_results": {"notes": ["Relaxed BaLa₂ZnO₅: space group I4/mcm, 18 atoms in the primitive cell, 15.65 Å³ per atom, 6.61 g/cm³", "Neighbours: Ba has 10 O (2 at 2.92 and 8 at 2.99 Å). La has 8 O (2 at 2.34, 2 at 2.56 and 4 at 2.73 Å). Zn has 4 O at 1.98 Å [ZnO₄ tetrahedron, angles 93 to 118°]. O1 has 4 La at 2.56 Å and 2 Ba at 2.92 Å. O2 has 1 Zn at 1.98 Å, 3 La (1 at 2.34 and 2 at 2.73 Å) and 2 Ba at 2.99 Å. The shortest La–Zn distance is 3.40 Å, La–La 3.46 Å, Ba–Zn 3.47 Å and Ba–La 3.89 Å.", "Formation energy: −2.785 eV per atom, from bcc Ba (space group Im-3m), double hcp La (space group P6_3/mmc), hcp Zn (space group P6_3/mmc) and O₂ molecules.", "Magnetism: no moments survive from a start with parallel spins.", "Band gap (PBE): 3.19 eV, indirect, from Γ to the zone-boundary point k = (0, 0, 1). The least direct gap is 3.43 eV, at the zone-boundary point k = (0, 0, 1). Here k is in the reciprocal axes of the conventional cell."]}, "run_times": {"this_calculation": ["PBE single point, 2 runs (18 atoms): 12 s (32 k-points, spin-polarised) and 12 s (128 k-points) on 4 vCPUs (Intel Xeon).", "PBE relaxation (18 atoms, 32 k-points, 6 steps): 10 s on 4 vCPUs (AMD EPYC).", "PBE single point with band energies, 2 runs (18 atoms, 32 k-points): 6 s (bands at 12 k-points) and 14 s (bands at 42 k-points) on 4 vCPUs.", "Together these used 3.6 vCPU-minutes."]}}